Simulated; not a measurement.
{"formula": "LaYSn", "space_group": "I4/mmm", "property": "electric field gradients and quadrupole couplings", "method": {"name": "r²SCAN", "program": "dft", "known_error": "In our tests on 74 crystals, none a known magnet or with a U, 83 quadrupole couplings lay typically 10% from the measured ones, but small ones can be far off, and in four salts with nearly degenerate d orbitals Fe's Mössbauer splittings were mostly 1.6 to 3 times too large."}, "notes": ["The gradients are for atoms at rest. Vzz is the tensor's principal value of largest size. A coupling is the size of eQVzz/h, for the isotope's tabulated quadrupole moment Q (Stone, IAEA, INDC(NDS)-0833, 2021).", "Spin–orbit coupling is left out, which can move the gradients at and beside Sn. In our tests it moved some heavy elements' by next to nothing, and Bi's in Bi₂Se₃ by over half.", "The gradients are those of the magnetic state, whose order, uneven filling of the orbitals or slight distortion can give a site a gradient or an asymmetry that the structure's symmetry forbids. Where it makes a site's atoms differ, the largest is given. An NQR line leaves out the hyperfine field of that order, which would split it.", "The remaining notes are on the crystal's structure and ground state.", "r²SCAN can give a metal moments that are too large, or that the real one lacks, and can choose the wrong order."], "caution": "Some of these results are doubtful; see the notes after them.", "values": {"sites": {"La": {"Vzz_1e21_V_per_m2": -1.62, "asymmetry": 0.0, "Vzz_axis": "along c (towards a neighbouring Sn)", "isotope": "139La", "quadrupole_coupling_size_MHz": 8.07, "highest_NQR_line_MHz": 1.73}, "Y": {"Vzz_1e21_V_per_m2": 4.3, "asymmetry": 0.94}, "Sn": {"Vzz_1e21_V_per_m2": -2.5, "asymmetry": 0.0}}}, "structure": {"cell": {"a": 4.732, "c": 17.424}, "sites": [["La", "4e", 0, 0, 0.1782], ["Y", "4c", 0, 0.5, 0], ["Sn", "4e", 0, 0, 0.3722]], "relaxed_in": "r²SCAN", "starting_structure": "a calculated one from the Alexandria database"}, "ground_state": {"method": "r²SCAN", "program": "dft", "energy_above_hull_meV_per_atom": 0, "magnetic_order": "ferromagnetic"}, "notes_on_the_results": {"notes": ["At Y and Sn, a coarser mesh of k-points may change the gradient by up to a quarter, or by 0.04 × 10²¹ V/m² where it is small.", "Where the asymmetry is near 1, Vzz's sign and axis say little."]}, "run_times": {"this_property": ["r²SCAN single point with electric field gradients, 2 runs (6 atoms, spin-polarised): 23 s (1,125 k-points) and 46 s (2,304 k-points) on 16 vCPUs (AMD EPYC)."]}}